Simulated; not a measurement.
{"formula": "Pt2Zn3", "space_group": "C2/m", "property": "orbital make-up of the electronic states", "method": {"name": "r²SCAN, with Löwdin's projections of the states", "program": "our DFT code", "known_error": "In our tests on 61 crystals, our DFT code and VASP agreed within 0.05 eV on a centre and 1 point on a share nine times in ten, but another choice of orbitals often changes a share by 10 to 60% of itself, and typically moves a centre by 0.1 eV, or by 0.3 for an early metal's d and 0.7 for a metal's p."}, "notes": ["Our DFT code projects the states on free atoms' orbitals, made orthogonal by Löwdin's method, and our own script averages over energy, so counts and shares are approximate.", "A shell's centre is the mean energy of the middle 80% of its filled states, over all its element's atoms, and its marks are the means around their 10% and 90% points. Its count includes its share of the bonds, so a formally empty shell has one too.", "In our tests against measurement (in arXiv:1505.05245 and arXiv:2007.11150), r²SCAN put the d states of Zn and Cd 1.6 to 3.2 eV too high.", "Energies are from the Fermi level, and states are counted down to −12 eV, or −17 for Zn 3d. A shell may have gaps between its marks, so its centre is a mean and needn't be a level. Weight in a distant band can pull a mark far out, and the centre too.", "Densities of states are of both spins, and are converged to about 5%, except beside narrow peaks and in dips. Those at the Fermi level are averaged over about 0.1 eV, so beside a steep edge they take in its tail.", "These states are calculated without spin–orbit coupling, which would split Pt 5d."], "caution": "Some of these results are doubtful; see the notes after them.", "structure": {"cell": {"a": 8.235, "b": 3.861, "c": 5.894, "beta": 130.32}, "sites": [["Pt", "4i", 0.4206, 0, 0.2022], ["Zn", "2a", 0, 0, 0], ["Zn", "4i", 0.1927, 0, 0.6073]], "relaxed_in": "r²SCAN", "starting_structure": "a calculated one from the Alexandria database"}, "values": {"filled_shells": {"Pt 5d": {"electrons_per_atom": 9.3, "centre_eV": -3.31, "lower_mark_eV": -6.0, "upper_mark_eV": -1.5}, "Zn 3d": {"electrons_per_atom": 10.0, "centre_eV": -7.44, "lower_mark_eV": -8.0, "upper_mark_eV": -6.6}}, "states_at_the_fermi_level_per_eV_per_atom": 0.31, "mean_states_per_eV_per_atom_in_ranges_from_the_fermi_level": {"−1.5 to 0 eV": 0.41, "−0.3 to 0 eV": 0.33, "0 to 0.3 eV": 0.29, "0 to 1.5 eV": 0.22}, "shares_at_the_fermi_level_percent": {"Pt 5d": 30, "Zn 3d": 2, "the rest": 68}, "states_at_the_fermi_level_per_eV_per_atom_of_its_element": {"Pt 5d": 0.23, "Zn 3d": 0.009}}, "ground_state": {"method": "r²SCAN", "program": "our DFT code", "energy_above_hull_meV_per_atom": 62, "magnetic_order": "none"}, "notes_on_the_results": {"notes": ["Within 1.5 eV of the Fermi level the density of states, per eV and atom and averaged over about 0.1 eV, is highest (0.85) at the lower end of that range. Within 1.5 eV of the Fermi level it is lowest (0.18) at +1.30 eV.", "The rest of the states lies in shells that aren't named, such as most elements' outer s, or in no orbital, as between the atoms. At the Fermi level it is so large that the named shells are a poor description. Most metals' empty p shells aren't projected on, so their neighbours' counts and shares take in part of that weight."]}, "run_times": {"this_property": ["Our DFT code, r²SCAN single point with density of states (5 atoms, 11×11×11 k-mesh, 20×20×20 k-mesh for the density of states): 31 s on 16 vCPUs (AMD EPYC)."]}}